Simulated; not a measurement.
{"formula": "Ba2Ag2ZnO2Se2", "space_group": "Cmce", "property": "effective masses", "method": {"name": "r²SCAN without spin–orbit coupling or phonons, as the bare bands' conductivity masses, averaged over each edge's carriers at 300 K", "program": "The DFT code and BoltzTraP2 26.3.1", "known_error": "In our tests against HSE06 with spin–orbit coupling, r²SCAN's mean masses were 8% off for the electrons of 12 semiconductors and 13% off for the holes of nine, which were mostly too light."}, "notes": ["A carrier's mass is the harmonic mean over directions.", "The distance to the next band is the least at one k-point, among the states within 0.1 eV of the edge.", "The remaining notes are on the crystal's structure and ground state.", "r²SCAN puts Cu's and Ag's filled d levels too high, so such a compound's gap is typically 0.6 to 1.1 eV too narrow, and can close."], "structure": {"cell": {"a": 20.159, "b": 6.063, "c": 6.063}, "sites": [["Ag", "8e", 0.25, 0.2476, 0.25], ["Ba", "8d", 0.4131, 0, 0], ["Zn", "4a", 0, 0, 0], ["O", "8f", 0, 0.2156, 0.2156], ["Se", "8d", 0.163, 0, 0]], "relaxed_in": "r²SCAN", "starting_structure": "a calculated one from the Materials Project"}, "values": {"electron_mass_mₑ": 0.3, "electron_masses_by_direction_mₑ": {"along c": 0.29, "along b": 0.29, "along a": 0.31}, "electron_density_of_states_mass_mₑ": 0.28, "effective_density_of_conduction_states_at_300_K_per_cm3": 3.8e+18, "conduction_bottom_at": "Γ", "distance_to_the_next_conduction_band_eV": 1.16, "hole_mass_mₑ": 0.94, "hole_masses_by_direction_mₑ": {"along c": 0.65, "along b": 0.66, "along a": 6.9}, "hole_density_of_states_mass_mₑ": 2.2, "effective_density_of_valence_states_at_300_K_per_cm3": 8e+19, "valence_top_at": "Γ", "distance_to_the_next_valence_band_eV": 0.0}, "ground_state": {"method": "r²SCAN", "program": "dft", "energy_above_hull_meV_per_atom": 21, "magnetic_order": "none"}, "notes_on_the_results": {"notes": ["Two bands meet at the valence top."]}, "run_times": {"this_property": ["r²SCAN single point with band energies, 6 runs (18 atoms, 36 k-points): from 12 s (bands at 40 k-points) to 33 s (bands at 320 k-points) on 16 vCPUs (AMD EPYC), summing to 2.3 min.", "BoltzTraP2, band interpolation and Boltzmann transport (18 atoms, 4 bands, 532 irreducible k-points): 17 s on 4 vCPUs (Intel Xeon).", "Together these used 38 vCPU-minutes."]}}